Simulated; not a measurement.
{"material": "amorphous In₄₆Sn₂₈Zn₁₈Ga₈ oxide", "family": "amorphous oxide semiconductors", "design": {"base": "In", "second": "Ga", "second_percent": 8, "third": "Zn", "third_percent": 18, "fourth": "Sn", "fourth_percent": 28}, "nominal_atomic_percent": {"Ga": 3.14, "In": 18.04, "O": 60.78, "Sn": 10.98, "Zn": 7.06}, "method": "One cell of this glass, which learned potentials quenched from the melt and DFT then relaxed. One cell's values scatter about the glass's. Springs kept the hot anions from pairing. So fast a quench leaves more disorder than a real glass has, and the composition may really crystallise or unmix. VASP then calculated the cells in r²SCAN+rVV10 at one k-point, without spin. A cell counts as relaxed if no force is over 0.15 eV/Å. A learned potential proposes how the ions follow a strain or a field, and directions in which it slides are pinned. That can leave one cell's modulus a fifth too high. The moduli are Voigt's averages, an upper bound. Neighbours are counted within 1.32 times the cation's usual distance to its three nearest anions, and their means are over the cations. The mean bond length averages each kind of bond's median. The formation energy is from the elements' crystals and molecules, whose runs had their own cutoff and k-meshes, with no correction. The electrons' responses are plain r²SCAN's. The spectrum is of independent electrons on a finer mesh, with the empty bands raised by HSE06's shift. Tauc's line is fitted where α is 30,000 to 200,000 per cm, and no gap is given where it ends well below the cells' lowest transitions. The index is at 633 nm, from ε∞ in a finite field, with that spectrum's dispersion.", "check_against_measurements": {"summary": "Against measurements on dense films and bulk glasses of oxides and oxynitrides, this method's mean error, and its root-mean-square error in a change, were: density 1% low and 5% (45 cases); Young's modulus 18% low and 21% (29 cases); index 1% high and 3% (34 cases); dielectric constant κ 3% low and 37% (76 cases); Tauc gap 13% low and 23% (31 cases, and 1 with no value). Over amorphous materials of all sorts, they were 1% high and 2% for 50 bond lengths, and 1% high and 13% for 53 coordination numbers. No formation energy or thermal conductivity was compared.", "properties": {"density": {"bar": "met", "least_change_taken_as_resolved": "12%"}, "Young's modulus": {"bar": "missed, with an error in a change of 21% (23% among films), against a bar of 11% and 64% for predicting no change", "least_change_taken_as_resolved": "26%"}, "refractive index": {"bar": "missed, with an error in a change of 4.1% among films, against a bar of 3.5% and 19% for predicting no change", "least_change_taken_as_resolved": "7%"}, "dielectric constant κ": {"bar": "missed, with an error in a change of 37% (45% among films), against a bar of 15% and 90% for predicting no change", "least_change_taken_as_resolved": "57%"}, "mean bond length": {"bar": "missed, with an error in a change of 2.7% among films, against a bar of 2% and 22% for predicting no change", "least_change_taken_as_resolved": "4%"}, "mean coordination number": {"bar": "missed, with an error in a change of 13% (15% among films), against a bar of 10% and 69% for predicting no change", "least_change_taken_as_resolved": "17%"}}}, "atoms_in_the_cell": {"Ga": 3, "In": 19, "O": 62, "Sn": 11, "Zn": 7}, "density_g_per_cm3": 6.757, "youngs_modulus_gpa": 114.246, "mean_coordination": 5.55, "mean_bond_length_angstrom": 2.096, "formation_energy_ev_per_atom": -1.804, "bulk_modulus_gpa": 124.366, "shear_modulus_gpa": 42.411, "failures": [], "structure_from_the_learned_potential": {"cubic_cell_side_angstrom": 10.826, "positions_angstrom": {"Ga": [[4.555, 0.027, 5.222], [4.365, 4.865, 1.126], [7.003, 5.613, 7.703]], "In": [[2.144, 7.771, 5.421], [7.075, 2.543, 9.775], [9.895, 6.657, 4.497], [8.358, 2.983, 1.882], [1.582, 10.749, 7.777], [9.366, 5.989, 10.8], [0.874, 8.205, 1.904], [6.369, 7.655, 10.191], [2.742, 2.797, 6.459], [6.921, 8.681, 5.172], [9.296, 10.336, 10.091], [3.662, 9.641, 10.775], [0.17, 2.193, 4.151], [6.424, 10.446, 8.26], [4.943, 2.849, 3.679], [4.846, 5.798, 4.901], [4.436, 8.527, 2.842], [9.602, 1.609, 7.411], [7.443, 0.919, 4.703]], "O": [[8.144, 5.763, 3.757], [8.08, 0.915, 8.791], [4.189, 3.128, 1.738], [0.042, 0.294, 6.312], [2.709, 5.525, 1.585], [10.168, 3.417, 8.365], [5.959, 7.399, 3.769], [7.913, 4.777, 0.973], [9.555, 3.524, 3.554], [0.354, 7.204, 0.023], [5.448, 9.32, 1.125], [7.067, 2.736, 3.608], [3.198, 6.775, 3.874], [3.78, 1.055, 3.373], [3.482, 4.076, 4.764], [0.843, 9.084, 4.135], [8.17, 10.215, 6.076], [7.198, 3.834, 8.26], [3.829, 0.865, 0.38], [10.335, 9.53, 1.137], [2.702, 6.654, 9.54], [5.414, 6.424, 0.857], [8.186, 6.393, 9.106], [0.65, 3.009, 5.983], [2.007, 4.491, 7.842], [2.396, 1.742, 8.341], [7.965, 7.416, 1.011], [7.74, 9.008, 9.122], [1.132, 0.779, 2.713], [7.416, 7.281, 6.724], [5.434, 1.431, 8.936], [2.812, 0.68, 5.902], [5.551, 6.3, 8.658], [0.353, 6.407, 2.835], [1.527, 3.315, 2.981], [6.438, 4.763, 5.931], [8.782, 8.552, 3.836], [4.972, 9.047, 9.22], [9.479, 0.592, 3.824], [3.583, 9.303, 4.605], [4.347, 3.57, 7.6], [5.467, 4.908, 2.994], [5.493, 1.679, 5.548], [10.11, 8.058, 6.102], [9.312, 5.202, 6.103], [10.745, 0.875, 9.156], [2.763, 8.889, 1.672], [6.695, 2.115, 0.871], [10.75, 6.498, 8.167], [9.786, 1.963, 0.72], [5.406, 9.7, 6.587], [8.246, 2.373, 6.037], [1.966, 2.597, 0.064], [1.038, 5.856, 5.324], [4.161, 4.21, 10.124], [2.151, 8.682, 7.294], [0.006, 4.537, 10.807], [10.33, 9.07, 8.691], [3.864, 6.652, 6.621], [8.063, 10.588, 0.994], [6.088, 10.306, 3.985], [1.942, 9.675, 9.657]], "Sn": [[1.168, 7.902, 9.053], [6.907, 6.118, 2.232], [0.158, 2.687, 10.08], [1.963, 5.194, 3.463], [9.956, 9.794, 5.07], [3.724, 2.27, 9.688], [0.226, 4.79, 7.044], [8.118, 4.074, 4.908], [3.772, 5.374, 8.357], [2.641, 1.884, 1.868], [9.038, 7.788, 7.838]], "Zn": [[10.146, 0.435, 1.909], [2.172, 10.642, 4.12], [4.256, 8.353, 7.533], [1.606, 5.572, 0.062], [6.038, 2.9, 6.967], [8.51, 9.021, 1.976], [6.197, 0.266, 1.169]]}}, "structure_relaxed_by_dft": {"cubic_cell_side_angstrom": 10.814, "positions_angstrom": {"Ga": [[4.542, 0.021, 5.181], [4.358, 4.868, 1.139], [7.011, 5.605, 7.705]], "In": [[2.144, 7.758, 5.418], [7.078, 2.546, 9.793], [9.875, 6.658, 4.497], [8.348, 2.981, 1.892], [1.573, 10.734, 7.762], [9.36, 5.986, 10.799], [0.86, 8.19, 1.9], [6.355, 7.671, 10.187], [2.762, 2.777, 6.448], [6.907, 8.666, 5.167], [9.285, 10.332, 10.08], [3.656, 9.626, 10.761], [0.174, 2.187, 4.165], [6.417, 10.445, 8.239], [4.938, 2.847, 3.677], [4.838, 5.784, 4.901], [4.415, 8.469, 2.821], [9.585, 1.611, 7.41], [7.431, 0.926, 4.698]], "O": [[8.137, 5.753, 3.748], [8.072, 0.921, 8.788], [4.172, 3.12, 1.74], [0.035, 0.306, 6.293], [2.692, 5.526, 1.585], [10.156, 3.422, 8.356], [5.954, 7.38, 3.767], [7.899, 4.769, 0.969], [9.552, 3.519, 3.558], [0.357, 7.197, 0.019], [5.439, 9.28, 1.119], [7.056, 2.744, 3.612], [3.195, 6.761, 3.858], [3.783, 1.041, 3.369], [3.475, 4.065, 4.754], [0.828, 9.056, 4.124], [8.156, 10.209, 6.08], [7.204, 3.823, 8.266], [3.845, 0.856, 0.389], [10.313, 9.52, 1.129], [2.714, 6.661, 9.534], [5.4, 6.438, 0.861], [8.196, 6.384, 9.093], [0.669, 3.013, 5.986], [2.006, 4.481, 7.872], [2.447, 1.71, 8.32], [7.962, 7.408, 1.009], [7.731, 9.003, 9.101], [1.123, 0.773, 2.707], [7.428, 7.267, 6.699], [5.445, 1.444, 8.925], [2.793, 0.662, 5.879], [5.55, 6.312, 8.651], [0.327, 6.391, 2.829], [1.519, 3.302, 2.978], [6.436, 4.756, 5.925], [8.76, 8.55, 3.835], [4.969, 9.065, 9.2], [9.463, 0.6, 3.821], [3.579, 9.27, 4.586], [4.356, 3.59, 7.569], [5.455, 4.901, 2.978], [5.481, 1.676, 5.549], [10.101, 8.062, 6.095], [9.308, 5.196, 6.102], [10.749, 0.878, 9.142], [2.744, 8.89, 1.671], [6.669, 2.129, 0.898], [10.753, 6.501, 8.143], [9.755, 1.958, 0.706], [5.403, 9.686, 6.564], [8.242, 2.372, 6.029], [1.962, 2.575, 0.061], [1.04, 5.846, 5.319], [4.167, 4.21, 10.116], [2.15, 8.676, 7.286], [0.005, 4.528, 10.808], [10.327, 9.071, 8.684], [3.852, 6.643, 6.61], [8.025, 10.579, 0.974], [6.097, 10.3, 3.958], [1.94, 9.672, 9.648]], "Sn": [[1.173, 7.897, 9.043], [6.901, 6.117, 2.227], [0.154, 2.688, 10.068], [1.945, 5.186, 3.458], [9.938, 9.79, 5.061], [3.734, 2.267, 9.692], [0.239, 4.784, 7.043], [8.113, 4.075, 4.909], [3.776, 5.374, 8.352], [2.634, 1.87, 1.869], [9.035, 7.787, 7.829]], "Zn": [[10.122, 0.436, 1.907], [2.16, 10.604, 4.095], [4.252, 8.349, 7.526], [1.613, 5.561, 0.044], [6.048, 2.883, 6.973], [8.482, 9.023, 1.973], [6.16, 0.267, 1.206]]}}, "run_times": ["melt and quench on the learned potential PET-MAD-S 1.6 (with VASP's single points, to correct its pressure), 6 runs (97 to 102 atoms): 1,731 to 6,754 s each on 16 vCPUs (AMD EPYC, Intel Xeon).", "r²SCAN+rVV10 relaxation in VASP, 6 runs (97 to 102 atoms): 670 to 7,421 s each on 16 vCPUs (AMD EPYC, Intel Xeon).", "r²SCAN response to a field in VASP, 4 runs (97 to 102 atoms): 1,772 to 2,418 s each on 16 vCPUs (AMD EPYC, Intel Xeon).", "r²SCAN+rVV10 force constants in VASP, 4 runs (97 to 102 atoms): 1,386 to 3,014 s each on 16 vCPUs (AMD EPYC, Intel Xeon).", "r²SCAN+rVV10 elastic constants in VASP, 6 runs (97 to 102 atoms): 2,111 to 6,333 s each on 16 vCPUs (AMD EPYC, Intel Xeon).", "HSE06 levels in VASP, 4 runs (97 to 102 atoms): 213 to 334 s each on 16 vCPUs (AMD EPYC).", "r²SCAN optical spectrum in VASP, 4 runs (97 to 102 atoms): 1,183 to 2,167 s each on 16 vCPUs (AMD EPYC, Intel Xeon)."]}